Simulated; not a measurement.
{"formula": "Ba2CeBe2As4", "space_group": "C2/m", "property": "refractive index and optical absorption", "method": {"name": "r²SCAN+rVV10 by independent particles, moved to HSE06's gap, without excitons, local fields, phonons or spin–orbit coupling", "program": "dft", "known_error": "In our tests on 54 crystals with direct gaps over 1.2 eV, it missed the refractive index measured below the gap by 3% on average, while Abbe numbers were about a quarter too high, and absorption near the edge was often only half the measured."}, "notes": ["r²SCAN+rVV10 misplaces the f levels of Ce, so the transitions from or to them are unreliable.", "The onsets share the error of HSE06's gap. In our three tests on gaps that end in an empty f level, HSE06 without spin–orbit coupling lay 0 to 1.1 eV above the measured optical gap.", "Coordinates of k are in the reciprocal axes of the conventional cell.", "The remaining notes are on the crystal's structure and ground state.", "r²SCAN leaves the 4f electron of trivalent Ce at the Fermi level, which can make an insulator a metal. A partly filled 4f shell has several states in r²SCAN, and a calculation can end in one that is up to 0.1 eV per atom above the lowest."], "caution": "The crystal's structure or ground state is in some doubt; see the notes after the results.", "values": {"refractive_index_at_long_wavelengths": 3.4, "electronic_permittivity": 11.6, "refractive_index_at_589_nm": 3.47, "refractive_index_at_589_nm_by_polarisation": {"at 6° from c": 3.15, "along b": 3.53, "nearly perpendicular to the bc plane": 3.71}, "birefringence_at_long_wavelengths": 0.287, "birefringence_at_589_nm": 0.562, "abbe_number": null, "onset_of_direct_absorption_at_1_per_μm_eV": 1.35, "onset_above_band_gap_eV": 0.45, "onset_of_direct_absorption_at_10_per_μm_eV": 1.54, "direct_absorption_at_589_nm_per_μm": 26, "efficiency_of_an_ideal_solar_cell_0.5_μm_thick_by_direct_absorption_percent": 19.7}, "structure": {"cell": {"a": 15.269, "b": 4.102, "c": 7.566, "beta": 110.7}, "sites": [["Ba", "4i", 0.1366, 0, 0.5731], ["Ce", "2a", 0, 0, 0], ["Be", "4i", 0.3253, 0, 0.0216], ["As", "4i", 0.2048, 0, 0.1576], ["As", "4i", 0.4758, 0, 0.2434]], "relaxed_in": "r²SCAN+rVV10", "starting_structure": "a calculated one from the Alexandria database"}, "ground_state": {"method": "r²SCAN+rVV10", "program": "dft", "energy_above_hull_meV_per_atom": 29, "magnetic_order": "none"}, "notes_on_the_results": {"notes": ["Every transition is moved up by 0.49 eV, which makes the least direct gap 1.21 eV, as in HSE06. The band gap in HSE06 is 0.91 eV, and without phonons nothing is absorbed between the two.", "The transition across r²SCAN+rVV10's least direct gap, at a point near k = (0, 0.2, 0), is forbidden or nearly so: its Kane energy 2|p|²/m is under 0.01 eV. The first transition at that point whose mean Kane energy is 1 eV or more lies 2.53 eV higher.", "Some polarisation reaches 1 per μm at 1.34 eV, and at 1.42 eV all of them do, a spread of 0.08 eV. The first polarisation lies at 5° from c and the last perpendicular to the bc plane, 87° apart.", "Up to 8 eV, the mean ε₂, smoothed by 0.1 eV, has peaks of 10 at 1.8 eV and 11 at 5.0 eV.", "Light of 589 nm lies above the direct gap, so the index there is the real part of a complex one, which we haven't tested and which can change fast with the wavelength. The mean index doesn't rise from 656 nm to 486, where it is 3.50 and 3.26, so it has no Abbe number.", "Sunlight (AM1.5G) offers 52.1 mA/cm² above the band gap of 0.91 eV, of which a film 500 nm thick on a mirror, with no reflection at its front, absorbs 35.2 by direct transitions. With only the radiative loss of a perfect absorber with that gap, a film's efficiency would be 19.7%.", "The remaining notes are on the crystal's structure and ground state.", "At its size, the gap in r²SCAN+rVV10 is typically 20 to 40% too narrow, by our tests, and can be under half the real one.", "Its Ce comes out tetravalent, with no moment, which is doubtful in a compound without N, O, F or Cl: in our tests Ce was trivalent in all 30 such compounds that had a gap and a measured structure, though most of their formulas ask for that. So the real crystal, if it exists, may have moments on Ce, and then a narrower gap or none, whatever the method's usual error."]}, "run_times": {"this_property": ["HSE06 single point with band energies (9 atoms, 80 k-points, bands at 4 k-points): 4.5 min on 16 vCPUs (Intel Xeon).", "r²SCAN+rVV10 single point with independent-particle optics (9 atoms, 160 k-points, 80-point k-mesh for the optics, 111 bands, k·p interpolation between the k-points): 1.8 min on 4 vCPUs (Intel Xeon).", "r²SCAN+rVV10 single point with independent-particle optics (9 atoms, 160 k-points, 1 k-point for the optics, 36 empty bands): 84 s on 4 vCPUs (Intel Xeon).", "Together these used 85 vCPU-minutes."]}}